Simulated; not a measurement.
{"formula": "Ba10Cu5O17", "space_group": "P-1", "property": "orbital make-up of the electronic states", "method": {"name": "r²SCAN, with Löwdin's projections of the states", "program": "our DFT code", "known_error": "In our tests on 61 crystals, our DFT code and VASP agreed within 0.05 eV on a centre and 1 point on a share nine times in ten, but another choice of orbitals often changes a share by 10 to 60% of itself, and typically moves a centre by 0.1 eV, or by 0.3 for an early metal's d and 0.7 for a metal's p."}, "notes": ["Our DFT code projects the states on free atoms' orbitals, made orthogonal by Löwdin's method, and our own script averages over energy, so counts and shares are approximate.", "A shell's centre is the mean energy of the middle 80% of its filled states, over all its element's atoms, and its marks are the means around their 10% and 90% points. Its count includes its share of the bonds, so a formally empty shell has one too.", "What a shell has below the lowest energy that is counted, as in the 2s bands of N, O and F, is left out, so its count can be short.", "Energies are from the Fermi level, and states are counted down to −12 eV, or −17 for Ba 5p. A shell may have gaps between its marks, so its centre is a mean and needn't be a level. Weight in a distant band can pull a mark far out, and the centre too.", "Densities of states are of both spins, and are converged to about 5%, except beside narrow peaks and in dips. Those at the Fermi level are averaged over about 0.1 eV, so beside a steep edge they take in its tail.", "The rest of the states lies in shells that aren't named, such as most elements' outer s, or in no orbital, as between the atoms. Most metals' empty p shells aren't projected on, so their neighbours' counts and shares take in part of that weight.", "The empty d shell of Ba is projected on for the shares, and not for the counts.", "The d shell of Ba is wide enough to take in part of the neighbours' states, so its weight at the Fermi level can be too high.", "These states are calculated without spin–orbit coupling, which would split Ba 5p.", "The remaining notes are on the crystal's structure and ground state.", "Without a U, r²SCAN can turn an insulating oxide or halide with moments into a metal.", "r²SCAN can give a metal moments that are too large, or that the real one lacks, and can choose the wrong order."], "values": {"filled_shells": {"Ba 5p": {"electrons_per_atom": 5.8, "centre_eV": -11.43, "lower_mark_eV": -12.0, "upper_mark_eV": -10.4}, "Cu 3d": {"electrons_per_atom": 9.1, "centre_eV": -3.24, "lower_mark_eV": -4.8, "upper_mark_eV": -1.1}, "O 2p": {"electrons_per_atom": 5.2, "centre_eV": -2.33, "lower_mark_eV": -4.8, "upper_mark_eV": -0.9}}, "states_at_the_fermi_level_per_eV_per_atom": 0.26, "mean_states_per_eV_per_atom_in_ranges_from_the_fermi_level": {"−1.5 to 0 eV": 0.86, "−0.3 to 0 eV": 0.12, "0 to 0.3 eV": 0.11, "0 to 1.5 eV": 0.19}, "shares_at_the_fermi_level_percent": {"O 2p": 59, "Cu 3d": 32, "Ba 5d": 4, "the rest": 5}, "states_at_the_fermi_level_per_eV_per_atom_of_its_element": {"Ba 5d": 0.031, "Cu 3d": 0.54, "O 2p": 0.29}}, "structure": {"cell": {"a": 5.707, "b": 8.989, "c": 10.693, "alpha": 93.84, "beta": 91.67, "gamma": 107.13}, "sites": [["Ba", "2i", 0.0351, 0.0304, 0.684], ["Ba", "2i", 0.1995, 0.3733, 0.9109], ["Ba", "2i", 0.2185, 0.4288, 0.283], ["Ba", "2i", 0.3956, 0.7729, 0.5127], ["Ba", "2i", 0.4111, 0.8253, 0.882], ["Cu", "1a", 0, 0, 0], ["Cu", "2i", 0.2074, 0.3988, 0.6008], ["Cu", "2i", 0.3831, 0.7929, 0.206], ["O", "1h", 0.5, 0.5, 0.5], ["O", "2i", 0.0774, 0.6917, 0.3072], ["O", "2i", 0.0884, 0.1759, 0.1161], ["O", "2i", 0.0988, 0.2291, 0.4747], ["O", "2i", 0.2786, 0.0854, 0.914], ["O", "2i", 0.28, 0.5842, 0.711], ["O", "2i", 0.2849, 0.632, 0.0748], ["O", "2i", 0.4107, 0.2968, 0.7036], ["O", "2i", 0.4524, 0.9812, 0.3089]], "relaxed_in": "r²SCAN", "starting_structure": "a calculated one from the Materials Project"}, "ground_state": {"method": "r²SCAN", "program": "our DFT code", "energy_above_hull_meV_per_atom": 40, "magnetic_order": "antiferromagnetic"}, "notes_on_the_results": {"notes": ["Within 1.5 eV of the Fermi level the density of states, per eV and atom and averaged over about 0.1 eV, is highest (1.75) at −1.30 eV. It stays above half of that from −1.93 to −0.73 eV. Within 1.5 eV of the Fermi level it is lowest (0.033) at +0.20 eV."]}, "run_times": {"this_property": ["Our DFT code, r²SCAN single point with density of states, 2 runs (64 atoms, 4×4×4 k-mesh, 336-point k-mesh for the density of states, spin-polarised): 40 to 42 min each on 16 vCPUs (AMD EPYC).", "Of these, the runs added for the analysis of the shells (methods run: r²SCAN) used 11 vCPU-hours.", "Of these, the runs added for the analysis of the Fermi level (methods run: r²SCAN) used 11 vCPU-hours.", "A calculation may also rest on runs that weren't added for it."]}}